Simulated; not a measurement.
{"formula": "Mg5NiPt4", "space_group": "P4/mmm", "property": "electric field gradients and quadrupole couplings", "method": {"name": "r²SCAN", "program": "our DFT code", "known_error": "These runs use's own PAW data, which differ from the ground state's."}, "notes": ["The gradients are for atoms at rest. Vzz is the tensor's principal value of largest size. A coupling is the size of eQVzz/h, for the isotope's tabulated quadrupole moment Q (Stone, IAEA, INDC(NDS)-0833, 2021). A site's number counts its element's sites in the structure's order.", "Spin–orbit coupling is left out, which can move the gradients at and beside Pt. In our tests it moved some heavy elements' by next to nothing, and Bi's in Bi₂Se₃ by over half."], "caution": "Some of these results are doubtful; see the notes after them.", "structure": {"cell": {"a": 2.982, "c": 16.989}, "sites": [["Mg", "1a", 0, 0, 0], ["Mg", "2g", 0, 0, 0.2044], ["Mg", "2g", 0, 0, 0.4068], ["Ni", "1d", 0.5, 0.5, 0.5], ["Pt", "2h", 0.5, 0.5, 0.1025], ["Pt", "2h", 0.5, 0.5, 0.3071]], "relaxed_in": "r²SCAN", "starting_structure": "a calculated one from the Alexandria database"}, "values": {"sites": {"Mg1": {"Vzz_1e21_V_per_m2": -0.63, "asymmetry": 0.0, "isotope": "25Mg", "quadrupole_coupling_size_MHz": 3.02, "highest_NQR_line_MHz": 0.906}, "Mg2": {"Vzz_1e21_V_per_m2": -0.56, "asymmetry": 0.0, "isotope": "25Mg", "quadrupole_coupling_size_MHz": 2.69, "highest_NQR_line_MHz": 0.808}, "Mg3": {"Vzz_1e21_V_per_m2": -0.52, "asymmetry": 0.0, "isotope": "25Mg", "quadrupole_coupling_size_MHz": 2.52, "highest_NQR_line_MHz": 0.756}, "Ni": {"Vzz_1e21_V_per_m2": 0.11, "asymmetry": 0.0, "isotope": "61Ni", "quadrupole_coupling_size_MHz": 0.426, "highest_NQR_line_MHz": 0.213}, "Pt1": {"Vzz_1e21_V_per_m2": 19.2, "asymmetry": 0.0, "Vzz_axis": "along c"}, "Pt2": {"Vzz_1e21_V_per_m2": 16.0, "asymmetry": 0.0, "Vzz_axis": "along c"}}}, "ground_state": {"method": "r²SCAN", "program": "our DFT code", "energy_above_hull_meV_per_atom": 33, "magnetic_order": "none"}, "notes_on_the_results": {"notes": ["By Löwdin's projections in our DFT code, Pt1's d orbitals hold 9.41 electrons, and dxy + dx²−y² − (dxz + dyz)/2 − dz² is −0.07, with z along the axis of Vzz; Pt2's d orbitals hold 9.41 electrons, and dxy + dx²−y² − (dxz + dyz)/2 − dz² is −0.06, with z along the axis of Vzz. These counts move charge from anions to cations, so they compare only between sites with like neighbours, and to about 0.03 electron. A positive imbalance makes Vzz more positive, but uneven p orbitals, which aren't counted, often outweigh it.", "The gradient at Pt1 and Pt2 is what is left of large parts that cancel.", "The gradient at Ni is less sure than the known error says. In our repeats of gradients over 0.3 × 10²¹ V/m² that passed our other checks, our DFT code's and VASP's sizes differed by over a quarter at 17 of 48 sites of Ni, against 4% of the sites of most other elements.", "At Mg1, Mg2, Mg3 and Ni, a coarser mesh of k-points may change the gradient by up to a quarter, or by 0.04 × 10²¹ V/m² where it is small.", "We haven't compared a gradient at Pt1 and Pt2 with measurement, so the known error doesn't cover it."]}, "run_times": {"this_property": ["Our DFT code, r²SCAN single point with electric field gradients (10 atoms, 2,646 k-points): 78 s on 4 vCPUs (Intel Xeon).", "Our DFT code, r²SCAN single point with electric field gradients on a coarser k-mesh as a check (10 atoms, 1,350 k-points): 34 s on 4 vCPUs (Intel Xeon).", "Our DFT code, r²SCAN single point (10 atoms, 576 k-points): 28 s on 4 vCPUs (AMD EPYC).", "Together these used 9.3 vCPU-minutes."]}}